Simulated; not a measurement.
{"formula": "CaIr2O6", "space_group": "P-31m", "property": "a calculation that gave no result", "of": {"calculation": "the phonons' Boltzmann equation", "settings": {"functional": "r2SCAN", "temperature": 300, "grain": 100}}, "method": {"name": "the phonons' Boltzmann equation, for the crystal as relaxed in r²SCAN", "program": "dft"}, "notes": ["The remaining notes are on the crystal's structure and ground state.", "The ground state's two gaps alone don't show whether spin–orbit coupling has inverted the bands.", "With spin–orbit coupling a gap in r²SCAN is usually too narrow, unless the bands are inverted, so it needn't be nearer the real one than the gap without.", "The magnetic orders were compared without spin–orbit coupling, which is strong on Ir, and can change which is lowest.", "r²SCAN can choose the wrong magnetic order, or give one to a crystal that really has none."], "caution": "The crystal's structure or ground state is in some doubt; see the notes after the results.", "structure": {"cell": {"a": 5.214, "c": 4.92}, "sites": [["Ca", "1a", 0, 0, 0], ["Ir", "2d", "1/3", "2/3", 0.5], ["O", "6k", 0.3651, 0, 0.2882]], "relaxed_in": "r²SCAN", "starting_structure": "a calculated one, made by putting other elements into a structure from the Materials Project or the Crystallography Open Database and relaxing it with the learned potential PET-OMat"}, "ground_state": {"method": "r²SCAN", "program": "dft", "energy_above_hull_meV_per_atom": 15, "magnetic_order": "antiferromagnetic", "kind_of_order_is_decided_in_this_method": false}, "notes_on_the_results": {"notes": ["The conductivity isn't settled, since in 1 of the first 2 pairs of displaced supercells the electrons settled with other magnetic moments than the crystal's at rest.", "The remaining notes are on the crystal's structure and ground state.", "Another structure of this formula, one built by analogy with a form of CaTa₂O₆, in space group Pnma, lies 11 meV per atom below the crystal.", "The magnetic order is undecided, since the states that were compared may fill their orbitals differently.", "In its magnetic order, a distortion strains the crystal by up to 1.4% and shifts atoms by up to 0.02 Å, which is averaged out in the structure that is given.", "Without a U, the gap in r²SCAN of a compound with moments on an open d shell can be several times too narrow.", "By the formula's charges, its Ir has four 5d electrons, and in an octahedron spin–orbit coupling usually leaves such an ion with no moment (J = 0). So the real crystal may well have no moments on Ir, and no order of them. In our tests K₂OsBr₆ and Ba₂YIrO₆ kept their moments even with the coupling, though both are really non-magnetic (Warzanowski et al., doi:10.1103/PhysRevB.108.125120, 2023; and Hammerath et al., arXiv:1707.06027, 2017)."]}, "run_times": {"this_calculation": ["Drawing of randomly displaced supercells: 1 s on 4 vCPUs (AMD EPYC).", "r²SCAN single point, 4 runs (spin-polarised): from 79 s (54 atoms, 36 k-points) to 4.0 min (90 atoms, 18 k-points) on 16 vCPUs (AMD EPYC), summing to 9.4 min.", "Together these used 2.5 vCPU-hours."]}}